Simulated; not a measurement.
{"formula": "BiF3", "space_group": "Imm2", "property": "refractive index and optical absorption", "method": {"name": "r²SCAN with spin–orbit coupling, by independent particles, with the shift that would give HSE06's gap without the coupling, and without excitons, local fields or phonons", "program": "dft", "known_error": "In our tests it missed 15 measured gaps of compounds of Tl, Pb or Bi by 0.4 eV on average, mostly too low, and eight refractive indices were 4% too high."}, "notes": ["Each transition is smeared by 0.1 eV, which limits how well an onset is placed.", "The remaining notes are on the crystal's structure and ground state.", "Without spin–orbit coupling, the gap in r²SCAN+rVV10 of a compound of Pb, Bi or Po can be far wider than the real one, as it is in PbTe and Bi₂Te₃.", "With spin–orbit coupling a gap in r²SCAN+rVV10 is usually too narrow, so it needn't be nearer the real one than the gap without."], "caution": "The crystal's structure or ground state is in some doubt; see the notes after the results.", "structure": {"cell": {"a": 3.85, "b": 6.178, "c": 4.711}, "sites": [["Bi", "2a", 0, 0, 0], ["F", "2b", 0, 0.5, 0.2485], ["F", "4d", 0, 0.2734, 0.7073]], "relaxed_in": "r²SCAN+rVV10", "starting_structure": "a calculated one from the Alexandria database"}, "values": {"refractive_index_at_long_wavelengths": 1.83, "electronic_permittivity": 3.36, "refractive_index_at_589_nm": 1.87, "refractive_index_at_589_nm_by_polarisation": {"along a": 1.91, "along b": 1.88, "along c": 1.82}, "birefringence_at_long_wavelengths": 0.085, "birefringence_at_589_nm": 0.091, "abbe_number": 35, "onset_of_direct_absorption_at_1_per_μm_eV": 5.8, "onset_above_band_gap_eV": 0.16, "onset_of_direct_absorption_at_10_per_μm_eV": 5.91, "direct_absorption_at_589_nm_per_μm": 0, "efficiency_of_an_ideal_solar_cell_0.5_μm_thick_by_direct_absorption_percent": 0.0}, "measured": ["Measured on BiF3 (cubic, Fm-3m): refractive index 1.74 (at 589 nm).", "Measured on BiF3 (phase not stated): refractive index 1.74 (at 589 nm).", "Measured on BiF3 (phase not stated): refractive index 1.64 (at 10000 nm)."], "ground_state": {"method": "r²SCAN+rVV10", "program": "dft", "energy_above_hull_meV_per_atom": 55, "magnetic_order": "none"}, "notes_on_the_results": {"notes": ["Every transition is moved up by 0.88 eV, which without the coupling would make the least direct gap 7.05 eV, as in HSE06. The coupling narrows r²SCAN's least direct gap by 1.26 eV, to 4.92 eV, which the shift makes 5.80 eV. It narrows r²SCAN's band gap by 0.94 eV, and the same change turns the 6.58 eV in HSE06 into 5.64 eV.", "All polarisations reach 1 per μm together, at 5.80 eV.", "Up to 13 eV, the mean ε₂, smoothed by 0.1 eV, has 5 peaks, of which the lowest in energy and the most prominent are 5.2 at 6.4 eV, 3.5 at 7.6 eV, 5.5 at 8.5 eV and 4.5 at 10.0 eV.", "Without the coupling, by the same functional and shift, absorption would reach 1 per μm at 7.05 eV, which is 0.47 eV above its band gap of 6.58 eV; the spread between polarisations would be 0.09 eV; the index at 589 nm would be 1.82; the Abbe number would be 43.2; a film's efficiency would be 0.0%.", "The remaining notes are on the crystal's structure and ground state.", "The crystal lies 55 meV per atom above another structure of this formula, one from the Materials Project in space group Pnma."]}, "run_times": {"this_property": ["r²SCAN single point, 2 runs (4 atoms): 4 s (144 k-points) and 7 s (640 k-points) on 4 vCPUs (AMD EPYC).", "r²SCAN single point with band energies, 2 runs (4 atoms, 144 k-points): 6 s (bands at 42 k-points) and 9 s (bands at 183 k-points) on 4 vCPUs (AMD EPYC).", "HSE06 single point with band energies (4 atoms, 108 k-points, bands at 5 k-points): 7 s on 16 vCPUs (Intel Xeon).", "r²SCAN+SOC single point with band energies (4 atoms, 144 k-points, with a search for the band edges over many further k-points): 12 s on 4 vCPUs (Intel Xeon).", "r²SCAN+SOC single point with independent-particle optics (4 atoms, 384 k-points, 48,000-point k-mesh for the optics, 64 bands): 15 min on 16 vCPUs (Intel Xeon).", "r²SCAN single point with independent-particle optics (4 atoms, 384 k-points, 48,000-point k-mesh for the optics, 32 bands): 72 s on 16 vCPUs (AMD EPYC).", "r²SCAN single point with independent-particle optics (4 atoms, 288 k-points, 144-point k-mesh for the optics, 32 bands, k·p interpolation between the k-points): 16 s on 4 vCPUs (Intel Xeon).", "Together these used 4.3 vCPU-hours."]}}